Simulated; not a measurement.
{"formula": "Sc4PtCu2Al", "space_group": "R-3m", "property": "relaxed structure and formation energy", "method": {"name": "r²SCAN", "program": "dft", "known_error": "On alloys and other crystals with few anions or none in our tests, it missed measured formation enthalpies by 0.05 eV per atom and volumes by 1.5% on average. Its competing phases and elements may have used any of our builds. Put on one zero, their energies agreed within 0.13 meV per atom in nine of ten, but about one magnetic run in fifty ended in another state."}, "notes": ["A learned potential took the relaxation's first steps, and DFT finished it. No distortion of lower symmetry was looked for, except any that an order of spins or orbitals brings, so the crystal may be unstable against one.", "The values with spin–orbit coupling rest on a further run, with no atom moved. All the others leave it out.", "The hull is built from a list of measured and predicted phases of these elements, in the same method. Most of those were relaxed by a learned potential and then loosely by DFT, which in a few left the potential's cell as it was.", "In our tests the cohesive energies of 22 transition metals missed by 0.4 eV per atom on average, and a compound carries its elements' errors in proportion.", "The states at the Fermi level are averaged over about 0.1 eV.", "A label such as Sc1 counts that element's sites, in the structure's order.", "The formation energy is relative to hcp Sc (ferromagnetic in r²SCAN, unlike the real metal; the moments lower that metal by about 40 meV per Sc atom), fcc Pt, fcc Cu and fcc Al.", "Our list of phases has no other structure of this formula, so none was compared."], "structure": {"cell": {"a": 4.64, "c": 22.923}, "sites": [["Sc", "6c", 0, 0, 0.1201], ["Sc", "6c", 0, 0, 0.3719], ["Pt", "3a", 0, 0, 0], ["Cu", "6c", 0, 0, 0.2391], ["Al", "3b", 0, 0, 0.5]], "relaxed_in": "r²SCAN", "before_relaxation": {"source": "a calculated one from the Alexandria database", "space_group": "R-3m", "cell": {"a": 4.665, "c": 23.066}, "sites": [["Sc", "6c", 0, 0, 0.1203], ["Sc", "6c", 0, 0, 0.3722], ["Pt", "3a", 0, 0, 0], ["Cu", "6c", 0, 0, 0.2395], ["Al", "3b", 0, 0, 0.5]]}}, "values": {"formation_energy_eV_per_atom": -0.62, "energy_above_hull_meV_per_atom": 25, "cohesive_energy_eV_per_atom": 4.77, "band_gap_eV": 0.0, "states_at_fermi_level_per_eV_per_atom": 0.71, "unenhanced_sommerfeld_coefficient_mJ_per_K2_per_mol_of_atoms": 1.67, "density_g_per_cm3": 6.17, "volume_Å3_per_atom": 17.81, "magnetic_order": "none", "formation_energy_with_spin_orbit_eV_per_atom": -0.618, "band_gap_with_spin_orbit_eV": 0.0, "states_at_fermi_level_with_spin_orbit_per_eV_per_atom": 0.7, "dimensions_of_bonding": 3, "is_polar": false, "nearest_neighbours_Å": {"Sc–Cu": 2.73, "Sc–Pt": 2.75, "Sc–Al": 2.88}, "neighbours": {"Sc1": "4 Cu (1 at 2.73 and 3 at 2.74 Å), 1 Pt at 2.75 Å, 3 Al at 2.88 Å and 6 Sc (3 at 3.27 and 3 at 3.43 Å)", "Sc2": "3 Pt at 2.82 Å, 1 Al at 2.94 Å, 4 Cu (3 at 2.97 and 1 at 3.04 Å) and 6 Sc (3 at 3.21 and 3 at 3.27 Å)", "Pt": "8 Sc (2 at 2.75 and 6 at 2.82 Å) [cube]", "Cu": "8 Sc at 2.73 to 3.04 Å and 3 Al at 3.15 Å", "Al": "8 Sc (6 at 2.88 and 2 at 2.94 Å) and 6 Cu at 3.15 Å"}, "shortest_distances_of_other_pairs_Å": {"Pt–Cu": 3.44}, "lowest_mixture_of_other_formulas": [{"formula": "Sc2Pt", "space_group": "Pnma", "share_of_atoms": 0.375, "formation_energy_eV_per_atom": -1.047, "structure_is_from": "the Materials Project"}, {"formula": "ScCuAl", "space_group": "P-62m", "share_of_atoms": 0.375, "formation_energy_eV_per_atom": -0.493, "structure_is_by_analogy": true}, {"formula": "ScCu", "space_group": "Pm-3m", "share_of_atoms": 0.25, "formation_energy_eV_per_atom": -0.27, "structure_is_from": "the Materials Project"}], "energy_above_that_mixture_meV_per_atom": 25}, "notes_on_the_results": {"notes": ["No lower state came from starting with parallel or opposed spins."]}, "run_times": {"relaxation_and_ground_state": ["The learned potential PET-MAD, first guess at the structure, which DFT may not use (8 atoms): 11 s on 4 vCPUs (AMD EPYC).", "r²SCAN single point, 16 runs: from 8 s (8 atoms, 256 k-points, light settings) to 31 s (16 atoms, 128 k-points, spin-polarised, light settings) on 4 vCPUs (AMD EPYC), summing to 4.7 min.", "r²SCAN relaxation (8 atoms, 256 k-points, 5 steps): 17 s on 4 vCPUs (AMD EPYC).", "r²SCAN single point with band energies (8 atoms, 338 k-points, bands at 154 k-points): 22 s on 4 vCPUs (AMD EPYC).", "r²SCAN single point with density of states (8 atoms, 196 k-points, 1,568-point k-mesh for the density of states): 17 s on 4 vCPUs (AMD EPYC).", "r²SCAN+SOC single point with density of states (8 atoms, 196 k-points, 1,568-point k-mesh for the density of states): 25 s on 16 vCPUs (AMD EPYC).", "Together these used 30 vCPU-minutes."]}}